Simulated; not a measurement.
{"formula": "VCrC", "space_group": "P2_1/c", "property": "electric field gradients and quadrupole couplings", "method": {"name": "r²SCAN", "program": "dft", "known_error": "In our tests on 74 crystals, none a known magnet or with a U, 83 quadrupole couplings lay typically 10% from the measured ones, but small ones can be far off, and in four salts with nearly degenerate d orbitals Fe's Mössbauer splittings were mostly 1.6 to 3 times too large."}, "notes": ["The gradients are for atoms at rest. Vzz is the tensor's principal value of largest size. A coupling is the size of eQVzz/h, for the isotope's tabulated quadrupole moment Q (Stone, IAEA, INDC(NDS)-0833, 2021).", "The gradients are those of the magnetic state, whose order, uneven filling of the orbitals or slight distortion can give a site a gradient or an asymmetry that the structure's symmetry forbids. Where it makes a site's atoms differ, the largest is given. An NQR line leaves out the hyperfine field of that order, which would split it.", "The remaining notes are on the crystal's structure and ground state.", "r²SCAN puts the magnetic metals Cr, Fe and Co too low in energy beside many of their compounds, so one that has been made can seem unstable, most of all where that element is among its competing phases.", "r²SCAN can give a metal moments that are too large, or that the real one lacks, and can choose the wrong order."], "caution": "Some of these results are doubtful; see the notes after them.", "values": {"sites": {"V": {"Vzz_1e21_V_per_m2": -5.43, "asymmetry": 0.79, "Vzz_axis": "at 46° to its shortest bond (to C)", "isotope": "51V", "quadrupole_coupling_size_MHz": 6.82, "highest_NQR_line_MHz": 1.36}, "Cr": {"Vzz_1e21_V_per_m2": -3.04, "asymmetry": 0.49, "isotope": "53Cr", "quadrupole_coupling_size_MHz": 11.0, "highest_NQR_line_MHz": 5.74}, "C": {"Vzz_1e21_V_per_m2": 0.49, "asymmetry": 0.82}}}, "structure": {"cell": {"a": 4.444, "b": 4.983, "c": 7.106, "beta": 127.13}, "sites": [["V", "4e", 0.1269, 0.0801, 0.3828], ["Cr", "4e", 0.3614, 0.5744, 0.6156], ["C", "4e", 0.3734, 0.7512, 0.3714]], "relaxed_in": "r²SCAN", "starting_structure": "a calculated one from the Alexandria database"}, "ground_state": {"method": "r²SCAN", "program": "dft", "energy_above_hull_meV_per_atom": 121, "magnetic_order": "antiferromagnetic"}, "notes_on_the_results": {"notes": ["By Löwdin's projections, V's d orbitals hold 3.87 electrons, and dxy + dx²−y² − (dxz + dyz)/2 − dz² is 0.00, with z along the axis of Vzz. These counts move charge from anions to cations, so they compare only between sites with like neighbours, and to about 0.03 electron. A positive imbalance makes Vzz more positive, but uneven p orbitals, which aren't counted, often outweigh it.", "At Cr and C, a coarser mesh of k-points may change the gradient by up to a quarter, or by 0.04 × 10²¹ V/m² where it is small.", "Where the asymmetry is near 1, Vzz's sign and axis say little."]}, "run_times": {"this_property": ["r²SCAN single point with electric field gradients, 2 runs (24 atoms, spin-polarised): 63 s (336 k-points) and 2.3 min (756 k-points) on 16 vCPUs (AMD EPYC).", "r²SCAN single point (24 atoms, 336 k-points, spin-polarised): 80 s on 16 vCPUs (AMD EPYC).", "Together these used 75 vCPU-minutes."]}}